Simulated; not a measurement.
{"formula": "Li5NCl2", "space_group": "R-3m", "property": "relaxed structure and formation energy", "method": {"name": "r²SCAN", "program": "dft", "known_error": "On compounds other than oxides and halides in our tests, it missed measured formation enthalpies by 0.06 eV per atom and volumes by 1.6% on average. Its competing phases and elements may have used one too. Put on one zero, their energies agreed within 0.13 meV per atom in nine of ten, but about one magnetic run in fifty ended in another state."}, "notes": ["A learned potential took the relaxation's first steps, and DFT finished it. No distortion of lower symmetry was looked for, except any that an order of spins or orbitals brings, so the crystal may be unstable against one.", "The hull is built from a list of measured and predicted phases of these elements, in the same method. Most of those were relaxed by a learned potential and then loosely by DFT, which in a few left the potential's cell as it was.", "A label such as Li1 counts that element's sites, in the structure's order.", "The formation energy is relative to bcc Li, N₂ molecules and Cl₂ molecules.", "The gap in r²SCAN is typically 20 to 30% too narrow, by our tests."], "structure": {"cell": {"a": 3.623, "c": 28.568}, "sites": [["Li", "3a", 0, 0, 0], ["Li", "6c", 0, 0, 0.1741], ["Li", "6c", 0, 0, 0.4333], ["N", "3b", 0, 0, 0.5], ["Cl", "6c", 0, 0, 0.2817]], "relaxed_in": "r²SCAN", "before_relaxation": {"source": "a calculated one from the Materials Project", "space_group": "R-3m", "cell": {"a": 3.615, "c": 28.452}, "sites": [["Li", "3a", 0, 0, 0], ["Li", "6c", 0, 0, 0.1744], ["Li", "6c", 0, 0, 0.4329], ["N", "3b", 0, 0, 0.5], ["Cl", "6c", 0, 0, 0.2818]]}}, "values": {"formation_energy_eV_per_atom": -1.272, "energy_above_hull_meV_per_atom": 0, "cohesive_energy_eV_per_atom": 3.18, "band_gap_eV": 2.56, "gap_is_direct": false, "least_direct_gap_eV": 2.68, "density_g_per_cm3": 1.83, "volume_Å3_per_atom": 13.53, "magnetic_order": "none", "dimensions_of_bonding": 3, "is_polar": false, "nearest_neighbours_Å": {"Li–N": 1.91, "Li–Cl": 2.51}, "neighbours": {"Li1": "6 Cl at 2.56 Å [LiCl₆ octahedron]", "Li2": "3 N at 2.10 Å [LiN₃ trigonal plane]", "Li3": "1 N at 1.91 Å and 3 Cl at 2.51 Å [LiNCl₃, with angles of 93 and 123°]", "N": "8 Li (2 at 1.91 and 6 at 2.10 Å)", "Cl": "6 Li (3 at 2.51 and 3 at 2.56 Å)"}, "shortest_distances_of_other_pairs_Å": {"Li–Li": 2.14}, "lowest_mixture_of_other_formulas": [{"formula": "Li4NCl", "space_group": "R-3m", "share_of_atoms": 0.75, "formation_energy_eV_per_atom": -1.006, "structure_is_from": "the Materials Project"}, {"formula": "LiCl", "space_group": "Fm-3m", "share_of_atoms": 0.25, "formation_energy_eV_per_atom": -2.071, "structure_is_from": "the Materials Project"}], "energy_above_that_mixture_meV_per_atom": 0}, "notes_on_the_results": {"notes": ["Through its 6 Cl, Li1 shares edges with 12 Li, and corners with 6 Li (Li–Cl–Li 178°). Through its 3 N, Li2 shares edges with 3 Li, and corners with 15 Li (Li–N–Li 84 to 180°). Through its 1 N and 3 Cl, Li3 shares edges with 3 Li, and corners with 16 Li (Li–N/Cl–Li 84 to 180°).", "Another structure of this formula, one built by analogy with a form of Li₅NBr₂, in space group Immm, lies 6 meV per atom above the crystal.", "The relaxed crystal is itself among the listed phases, one from the Materials Project, and the Materials Project or the COD lists a sample in its space group.", "No moments survive from a start with parallel spins.", "The band gap is indirect, from the zone-boundary point k = (0, 0, 1.5) to the zone-boundary point k = (0.5, 0, 0.5). The least direct gap lies at Γ. Here k is in the reciprocal axes of the conventional cell."]}, "run_times": {"relaxation_and_ground_state": ["r²SCAN single point, 2 runs (8 atoms): 7 s (100 k-points, spin-polarised) and 8 s (432 k-points) on 4 vCPUs (AMD EPYC).", "r²SCAN relaxation (8 atoms, 100 k-points, 5 steps): 9 s on 4 vCPUs (AMD EPYC).", "r²SCAN single point with band energies, 3 runs (8 atoms, 100 k-points): from 7 s (bands at 25 k-points) to 10 s (bands at 82 k-points) on 4 vCPUs (AMD EPYC), summing to 24 s.", "Together these used 3.2 vCPU-minutes."]}}